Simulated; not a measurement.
{"formula": "KMgF3", "space_group": "Pm-3m", "property": "relaxed structure and ground state", "method": {"name": "r²SCAN+D4", "program": "dft", "in_general": "The crystal is relaxed with density functional theory in a plane-wave PAW code, using r²SCAN+D4, with spin. That is r²SCAN, a meta-GGA functional, with the D4 correction for dispersion forces. DFT starts from a learned potential's guess (PET-MAD or PET-OMat) where that lies near the starting structure, and from the starting structure too where the guess goes far. A few collinear magnetic orders are tried wherever a moment survives, and the relaxation keeps the starting symmetry unless such an order lowers it. All this is at 0 K, for perfectly ordered crystals, without zero-point energy, spin–orbit coupling or a Hubbard U. D4 adds an attraction between pairs of atoms, whose strength goes by their elements, their numbers of neighbours and their estimated charges, and a term for triples. For many elements the pairs' strength can change abruptly with the number of neighbours, which put steps of up to 40 meV per atom in the energies of their measured crystals as we scaled the cells. Such steps turned up with Be, Na, Mg, K, Ca, Cr, Mn, Fe, Co, Ni, Rb, Sr, Tc, Ru, Pd, In, Sn, Cs, Ba, Eu, Re, Os, Tl and Pb, though seldom with some of them. Smaller ones, of up to about 7 meV per atom, also turned up with some of the other elements, most often Mo and W."}, "notes": ["The dispersion term of r²SCAN+D4 can change abruptly with an atom's number of neighbours. As we scaled measured crystals' cells, this put steps of up to 29 meV per atom in the energies of some with Mg, and of up to 12 meV per atom in the energies of some with K. We didn't check this crystal or its elements' references for such a step. One could make its cell and energy wrong."], "values": {"volume_Å3_per_atom": 12.55, "density_g_per_cm3": 3.19, "formation_energy_eV_per_atom": -3.603, "band_gap_eV": 8.34, "least_direct_gap_eV": 8.66, "magnetic_order": "none"}, "structure": {"cell": {"a": 3.973}, "sites": [["K", "1a", 0, 0, 0], ["Mg", "1b", 0.5, 0.5, 0.5], ["F", "3c", 0, 0.5, 0.5]], "relaxed_in": "r²SCAN+D4", "starting_structure": "a measured one from the Crystallography Open Database", "before_relaxation": {"space_group": "Pm-3m", "cell": {"a": 3.99}, "sites": [["K", "1a", 0, 0, 0], ["Mg", "1b", 0.5, 0.5, 0.5], ["F", "3c", 0, 0.5, 0.5]]}}, "measured": ["Measured at an unlisted temperature: a = 3.990 Å (Chakhmouradian et al., Physics and Chemistry of Minerals, 2001; COD 9006966). The relaxed volume is 1.3% smaller."], "notes_on_the_results": {"notes": ["Relaxed KMgF₃: space group Pm-3m, 5 atoms in the primitive cell, 12.55 Å³ per atom, 3.19 g/cm³", "Neighbours: K has 12 F at 2.81 Å [KF₁₂ cuboctahedron]. Mg has 6 F at 1.99 Å [MgF₆ octahedron]. F has 2 Mg at 1.99 Å (180° apart) and 4 K at 2.81 Å. The shortest K–Mg distance is 3.44 Å, K–K 3.97 Å and Mg–Mg 3.97 Å.", "Formation energy: −3.603 eV per atom, from bcc K (space group Im-3m), hcp Mg (space group P6_3/mmc) and F₂ molecules.", "Magnetism: no moments survive from a start with parallel spins.", "Band gap (r²SCAN+D4): 8.34 eV, indirect, from R to Γ. The least direct gap is 8.66 eV, at Γ."]}, "run_times": {"this_calculation": ["r²SCAN+D4 single point, 2 runs (5 atoms): 1 s (686 k-points) and 2 s (128 k-points, spin-polarised) on 4 vCPUs (AMD EPYC).", "r²SCAN+D4 relaxation (5 atoms, 128 k-points, 4 steps): 3 s on 4 vCPUs (AMD EPYC).", "r²SCAN+D4 single point with band energies, 2 runs (5 atoms, 128 k-points): 1 s (bands at 4 k-points) and 2 s (bands at 44 k-points) on 4 vCPUs (AMD EPYC).", "Together these used 36 vCPU-seconds."]}}